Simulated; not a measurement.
{"formula": "Hf2AlGe4", "space_group": "P-4m2", "property": "relaxed structure and formation energy", "method": {"name": "r²SCAN", "program": "dft", "known_error": "On alloys and other crystals with few anions or none in our tests, it missed measured formation enthalpies by 0.05 eV per atom and volumes by 1.5% on average. Its competing phases and elements may have used any of our builds. Put on one zero, their energies agreed within 0.13 meV per atom in nine of ten, but about one magnetic run in fifty ended in another state."}, "notes": ["A learned potential took the relaxation's first steps, and DFT finished it. No distortion of lower symmetry was looked for, except any that an order of spins or orbitals brings, so the crystal may be unstable against one.", "The values with spin–orbit coupling rest on a further run, with no atom moved. All the others leave it out.", "The hull is built from a list of measured and predicted phases of these elements, in the same method. Most of those were relaxed by a learned potential and then loosely by DFT, which in a few left the potential's cell as it was.", "In our tests the cohesive energies of 22 transition metals missed by 0.4 eV per atom on average, and a compound carries its elements' errors in proportion.", "The states at the Fermi level are averaged over about 0.1 eV.", "A label such as Ge1 counts that element's sites, in the structure's order.", "The formation energy is relative to hcp Hf, fcc Al and diamond Ge.", "Our list of phases has no other structure of this formula, so none was compared."], "values": {"formation_energy_eV_per_atom": -0.354, "energy_above_hull_meV_per_atom": 87, "cohesive_energy_eV_per_atom": 4.9, "band_gap_eV": 0.0, "states_at_fermi_level_per_eV_per_atom": 0.27, "unenhanced_sommerfeld_coefficient_mJ_per_K2_per_mol_of_atoms": 0.63, "density_g_per_cm3": 8.6, "volume_Å3_per_atom": 18.61, "magnetic_order": "none", "formation_energy_with_spin_orbit_eV_per_atom": -0.355, "band_gap_with_spin_orbit_eV": 0.0, "states_at_fermi_level_with_spin_orbit_per_eV_per_atom": 0.22, "dimensions_of_bonding": 3, "is_polar": false, "nearest_neighbours_Å": {"Al–Ge": 2.5, "Ge–Ge": 2.65, "Hf–Ge": 2.77}, "neighbours": {"Hf": "8 Ge (4 at 2.77 and 4 at 2.86 Å) and 2 Al at 3.11 Å", "Al": "4 Ge at 2.50 Å and 4 Hf at 3.11 Å", "Ge1": "4 Ge at 2.65 Å and 4 Hf at 2.86 Å", "Ge2": "4 Ge at 2.65 Å and 4 Hf at 2.86 Å", "Ge3": "2 Al at 2.50 Å (97° apart) and 4 Hf at 2.77 Å"}, "shortest_distances_of_other_pairs_Å": {"Hf–Hf": 3.75, "Al–Al": 3.75}, "lowest_mixture_of_other_formulas": [{"formula": "Hf2AlGe3", "space_group": "Amm2", "share_of_atoms": 0.857, "formation_energy_eV_per_atom": -0.515, "structure_is_by_analogy": true}, {"formula": "Ge", "share_of_atoms": 0.143}], "energy_above_that_mixture_meV_per_atom": 87}, "structure": {"cell": {"a": 3.749, "c": 9.271}, "sites": [["Hf", "2g", 0, 0.5, 0.2671], ["Al", "1a", 0, 0, 0], ["Ge", "1c", 0.5, 0.5, 0.5], ["Ge", "1d", 0, 0, 0.5], ["Ge", "2g", 0, 0.5, 0.8211]], "relaxed_in": "r²SCAN", "before_relaxation": {"source": "a calculated one from the Alexandria database", "space_group": "P-4m2", "cell": {"a": 3.778, "c": 9.286}, "sites": [["Hf", "2g", 0, 0.5, 0.2663], ["Al", "1a", 0, 0, 0], ["Ge", "1c", 0.5, 0.5, 0.5], ["Ge", "1d", 0, 0, 0.5], ["Ge", "2g", 0, 0.5, 0.8189]]}}, "notes_on_the_results": {"notes": ["No moments survive from a start with parallel spins."]}, "run_times": {"relaxation_and_ground_state": ["The learned potential PET-MAD, first guess at the structure, which DFT may not use (7 atoms): 11 s on 4 vCPUs (AMD EPYC).", "r²SCAN single point, 4 runs (7 atoms): from 10 s (256 k-points, light settings) to 23 s (726 k-points) on 4 vCPUs (Intel Xeon), summing to 68 s.", "r²SCAN relaxation (7 atoms, 294 k-points, 6 steps): 28 s on 4 vCPUs (Intel Xeon).", "r²SCAN single point with band energies (7 atoms, 384 k-points, bands at 164 k-points): 38 s on 4 vCPUs (Intel Xeon).", "r²SCAN single point with density of states (7 atoms, 128 k-points, 1,024-point k-mesh for the density of states): 25 s on 4 vCPUs (Intel Xeon).", "r²SCAN+SOC single point with density of states (7 atoms, 128 k-points, 1,024-point k-mesh for the density of states): 24 s on 16 vCPUs (Intel Xeon).", "Together these used 18 vCPU-minutes."]}}